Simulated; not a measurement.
{"formula": "CsLiSO4", "space_group": "Pnma", "property": "the elastic constants, and the bulk, shear and Young's moduli", "method": {"name": "small strains, starting from the crystal as relaxed in SCAN", "program": "VASP 6.6.1", "run_in": "SCAN", "as_run": ["VASP strained the relaxed crystal, in SCAN."], "in_general": "The cell is strained slightly along each independent direction, its atoms are relaxed, and the elastic constants are read from the stresses, in the ground state's own method and magnetic order. The moduli are Hill's means for a dense polycrystal at 0 K. They say how a perfect crystal gives at first, and nothing of when it yields or breaks. Our DFT code, VASP or ABINIT gives the forces and stresses, and our own scripts fit the constants to them. Outside our DFT code they also relax the atoms, and they correct VASP's stress for its cutoff."}, "notes": ["VASP strained the relaxed crystal, in SCAN."], "caution": "Some of these results are doubtful; see the notes after them.", "values": {"bulk_modulus_in_GPa": null, "shear_modulus_in_GPa": null, "Young's_modulus_in_GPa": null}, "structure": {"cell": {"a": 8.609, "b": 5.437, "c": 9.533}, "sites": [["Cs", "4c", 0.0035, 0.25, 0.2192], ["Li", "4c", 0.3201, 0.25, 0.9173], ["S", "4c", 0.2098, 0.25, 0.5796], ["O", "4c", 0.0393, 0.25, 0.5779], ["O", "4c", 0.2659, 0.25, 0.7256], ["O", "8d", 0.2304, 0.529, 0.007]], "relaxed_in": "SCAN", "starting_structure": "a measured one from the Crystallography Open Database"}, "notes_on_the_results": {"notes": ["Stiffness: a strain of about 1% moves atoms by up to 0.30 Å, too far for the stresses to be taken as linear in it, so there are no reliable elastic constants. The crystal is very soft along that motion, or unstable. Atoms of the site O2 move furthest, one of them roughly along b, under the strain ε₁ = −1%, ε₄ = −1.5% (x along a and y in the plane of a and b).", "A linear fit to the stresses all the same gives, in GPa, C₁₁ = 44.1, C₁₂ = −11.7, C₁₃ = −17.7, C₂₂ = 75.4, C₂₃ = 31.9, C₃₃ = 74.7, C₄₄ = 14.0, C₅₅ = 17.0, C₆₆ = 12.2 (atoms relaxed under strains of about 1%, x along a and y in the plane of a and b). Hill's mean of those gives a bulk modulus of 19.4 GPa and a shear modulus of 19.3 GPa. These numbers may be far off, and don't count as results."]}, "run_times": {"this_calculation": ["The learned potential PET-OMat, finite-difference Hessian to precondition DFT's relaxation, 6 runs (28 atoms): 10 to 11 s each on 4 vCPUs (Intel Xeon), summing to 62 s.", "VASP, SCAN relaxation in a fixed cell for the elastic constants, 4 runs (28 atoms, 54 k-points): from 71 min (16 steps) to 1.9 h (18 steps) on 16 vCPUs (AMD EPYC), summing to 5.8 h.", "VASP, SCAN relaxation in a fixed cell for the elastic constants, unconverged, 2 runs (28 atoms, 54 k-points, 26 steps): 2.8 to 3.0 h each on 16 vCPUs.", "VASP, SCAN single point for the elastic constants, 2 runs (28 atoms, 54 k-points): 5.6 to 8.8 min each on 16 vCPUs (Intel Xeon).", "Together these used 190 vCPU-hours."]}}